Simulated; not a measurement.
{"formula": "Sc2Mn3Si4", "space_group": "P2_1/c", "property": "magnetic moments under pressure", "method": {"name": "r²SCAN, from cells of slightly less and more volume with the shape and atoms relaxed, at 0 K", "program": "dft", "known_error": "In our tests of r²SCAN on three strongly magnetic metals, the net moment's fall with pressure was within 12% of the measured one in two of them, but three times too small in YFe₂, and in 29 crystals whose d ln m/d ln V was 1 or more, another meta-GGA found no magnetic order in half, and typically differed by a factor of two in the rest."}, "notes": ["r²SCAN can give V, Cr or Mn moments that are too large, or that the real metal lacks, and may then make it far too soft. In one test, on ten metals in which a third or more of the atoms were of those elements and had at least 1 μB, three bulk moduli were 24 to 43% below the measured ones, and the rest within 18%.", "The remaining notes are on the crystal's structure and ground state.", "r²SCAN can give a metal moments that are too large, or that the real one lacks, and can choose the wrong order."], "structure": {"cell": {"a": 6.507, "b": 6.564, "c": 6.488, "beta": 109.33}, "sites": [["Sc", "4e", 0.3117, 0.1722, 0.4383], ["Mn", "2a", 0, 0, 0], ["Mn", "4e", 0.2579, 0.6586, 0.2524], ["Si", "4e", 0.006, 0.6337, 0.8706], ["Si", "4e", 0.408, 0.5459, 0.6331]], "relaxed_in": "r²SCAN", "starting_structure": "a calculated one from the Alexandria database"}, "values": {"log_moment_slope_with_log_volume": 1.79, "hydrostatic_bulk_modulus_GPa": 86.4}, "ground_state": {"method": "r²SCAN", "program": "dft", "energy_above_hull_meV_per_atom": 9, "magnetic_order": "antiferromagnetic"}, "notes_on_the_results": {"notes": ["With 2% less and more volume (steps of 0.02 in ln V), and the shape and atoms relaxed, in the same magnetic order, the pressure changes by +1.81 and −1.64 GPa, which is a bulk modulus of 86.4 GPa. Each 1% of volume changes a by 0.38%, b by 0.38% and c by 0.22%, and the angles too.", "The integral of the spin density's size, which is 1.11 μB per atom, changes by −3.69% when squeezed and by +3.48% when stretched, so d ln m/d ln V is 1.79."]}, "run_times": {"this_property": ["r²SCAN relaxation in a fixed cell, 7 runs (36 atoms, 180 k-points, spin-polarised): from 36 s (2 steps) to 2.6 min (4 steps) on 16 vCPUs, summing to 11 min."]}}